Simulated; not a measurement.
{"formula": "Ba8PdP2", "space_group": "C2/m", "property": "magnetic ground state among collinear orders", "method": {"name": "r²SCAN", "program": "dft", "known_error": "On metals with no moment on V to Ni or in an f shell in our tests, it told rightly whether a magnet has a net moment or is an antiferromagnet in 4 of 7, gave moments to 7 of 18 that have no magnetic order, and made weak magnets' moments several times too large. Its competing phases and elements may have used any of our builds. Put on one zero, their energies agreed within 0.13 meV per atom in nine of ten, but about one magnetic run in fifty ended in another state."}, "notes": ["The moments are spins alone, and a site's is that within a sphere whose radius is about 0.4 of its atom's shortest bond.", "A label such as Ba1 counts that element's sites, in the structure's order."], "caution": "Some of these results are doubtful; see the notes after them.", "values": {"magnetic_order": "antiferromagnetic", "kind_of_order_is_decided_in_this_method": true, "net_moment_μB_per_formula_unit": 0.0, "site_moments_μB": {"Ba1": [0.04, -0.04], "Ba2": [0.01, -0.01], "Ba3": [0.01, -0.01], "P": [0.01, -0.01]}, "list_of_orders": [{"order": "the ground state's order (spins opposed in none of the Ba1–Ba1 pairs at 6.35 Å and all at 6.38 Å)", "energy_meV_per_magnetic_atom": -50}, {"order": "spins opposed in none of the Ba1–Ba3 pairs at 4.27 Å, none at 4.46 Å, all at 4.86 Å, all of the Ba1–Ba1 pairs at 6.35 Å and all at 6.38 Å", "energy_meV_per_magnetic_atom": -39}, {"order": "spins opposed in none of the Ba1–Ba3 pairs at 4.27 Å, all at 4.46 Å, none at 4.86 Å, none of the Ba1–Ba1 pairs at 6.35 Å and none at 6.38 Å", "energy_meV_per_magnetic_atom": -28}, {"order": "parallel spins", "energy_meV_per_magnetic_atom": 0}]}, "structure": {"cell": {"a": 14.85, "b": 11.017, "c": 6.844, "beta": 90.45}, "sites": [["Ba", "4i", 0.1827, 0, 0.2498], ["Ba", "4i", 0.3944, 0, 0.744], ["Ba", "8j", 0.1024, 0.216, 0.7633], ["Pd", "2a", 0, 0, 0], ["P", "4i", 0.3945, 0, 0.2376]], "relaxed_in": "r²SCAN", "starting_structure": "a calculated one from the Alexandria database"}, "ground_state": {"method": "r²SCAN", "program": "dft", "energy_above_hull_meV_per_atom": null}, "notes_on_the_results": {"notes": ["By their coarse meshes of k-points, the list's energies can be several meV off.", "Spins are opposed in all of the Ba1–Ba1 pairs at 6.39 Å and in none at 6.44 Å. Each spin is spread over several atoms or lies between them. The spin density's absolute value adds up to 3.60 μB per formula unit, and the moments within atomic spheres, without their signs, to 0.16. The state that counts as parallel spins has a net moment of 1.11 μB per formula unit, though part of that state's own spin density is opposed, so that its absolute value adds up to 3.44. DFT often gives a metal weak moments that the real one lacks, so this one's may not be real.", "This is the lowest state found from 17 collinear starts. The list's distances and energies, per magnetic atom, are from rougher runs with fewer k-points, on the structure relaxed from parallel spins. With the two compared states relaxed and with the full k-points, this state lies 53 meV per magnetic atom below parallel spins. Most of the moment lies outside the spheres of the atoms that count as magnetic, so these energies aren't couplings between those atoms' spins. The list leaves out the starts that lost their opposed spins, or that were compared only on other k-points, and some higher states. The atoms that count as magnetic here are 1/4 of the Ba."]}}